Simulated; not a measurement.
{"formula": "C5H5CuN3O6", "space_group": "C2/c", "property": "band gap", "method": {"name": "HSE06, without phonons or spin–orbit coupling", "program": "dft", "known_error": "In our tests on nine magnetic oxides of copper, HSE06's gap was always wider than the measured one, by 1.4 eV on average."}, "notes": ["HSE06's band edges were sought on its k-mesh, at points where the ground state's bands lie at or near their edges, and where its own levels pointed to a narrower gap. So a place that symmetry doesn't fix is usually taken from those bands, and is only rough.", "Excitations within a partly filled d shell can absorb light far below this gap.", "Coordinates of k are in the reciprocal axes of the conventional cell.", "The remaining notes are on the crystal's structure and ground state.", "r²SCAN+rVV10 can choose the wrong magnetic order, or give one to a crystal that really has none."], "caution": "The crystal's structure or ground state is in some doubt; see the notes after the results.", "values": {"band_gap_eV": 3.74, "gap_type": "direct", "valence_top_at": "near k = (1, 0.33, 0)", "conduction_bottom_at": "near k = (1, 0.33, 0)", "least_direct_gap_eV": 3.74, "sizes_of_the_largest_moments_within_atomic_spheres_μB": {"Cu": 0.75}}, "structure": {"cell": {"a": 20.309, "b": 6.21, "c": 13.231, "beta": 100.37}, "sites": [["Cu", "8f", 0.1367, 0.0649, 0.1525], ["C", "8f", 0.1062, 0.1977, 0.933], ["C", "8f", 0.1074, 0.1623, 0.8298], ["C", "8f", 0.1513, 0.138, 0.4713], ["C", "8f", 0.1517, 0.1756, 0.3683], ["C", "8f", 0.1794, 0.291, 0.5559], ["O", "8f", 0.0068, 0.1129, 0.1262], ["O", "8f", 0.013, 0.4559, 0.3649], ["O", "8f", 0.0892, 0.3427, 0.15], ["O", "8f", 0.1746, 0.2255, 0.6462], ["O", "8f", 0.2058, 0.4605, 0.5353], ["O", "8f", 0.2355, 0.2137, 0.1734], ["N", "8f", 0.0253, 0.3027, 0.1367], ["N", "8f", 0.1288, 0.0482, 0.0022], ["N", "8f", 0.1307, 0.0231, 0.2988], ["H", "8f", 0.0876, 0.3463, 0.9595], ["H", "8f", 0.0901, 0.2833, 0.772], ["H", "8f", 0.1703, 0.3257, 0.3424], ["H", "8f", 0.231, 0.3468, 0.1326], ["H", "8f", 0.2346, 0.2607, 0.7614]], "relaxed_in": "r²SCAN+rVV10", "starting_structure": "a measured one from the Crystallography Open Database"}, "ground_state": {"method": "r²SCAN+rVV10", "program": "dft", "energy_above_hull_meV_per_atom": 372, "band_gap_eV": 1.75, "magnetic_order": "antiferromagnetic", "kind_of_order_is_decided_in_this_method": false}, "notes_on_the_results": {"notes": ["The remaining notes are on the crystal's structure and ground state.", "Its volume ends 6% smaller than in the measured structure from which it began. The calculation leaves out thermal and zero-point expansion.", "The magnetic order is undecided, since the lowest states are too close to rank with confidence."]}, "run_times": {"this_property": ["HSE06 single point with band energies (80 atoms, 12 k-points, bands at 4 k-points, spin-polarised): 2.3 min on 32 vCPUs (AMD EPYC)."]}}